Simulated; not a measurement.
{"formula": "BaCeI4", "space_group": "C2/c", "property": "plasma frequency and Fermi velocity", "method": {"name": "r²SCAN+U (U = 1 eV on Ce)", "program": "The DFT code and BoltzTraP2 26.3.1", "known_error": "In our tests on 28 metals, its plasma frequencies missed the measured ones by 13% in the median and were mostly too high, most of all in the magnets Fe and FeSn, at 1.7 and 2.6 times the measured."}, "notes": ["BoltzTraP2 interpolated the bands from 304 irreducible k-points. The sums over the Fermi surface are at 300 K, without spin–orbit coupling. The plasma frequency is Drude's, unscreened. All electrons are taken to have one mean free path λ, which isn't calculated. Correlations that make electrons heavier are left out.", "These figures depend on the U, and this method can leave a real Mott insulator metallic.", "These are the figures of the magnetic order that is given, and can change much with that order.", "Where Ce's 4f states lie at the Fermi level, their correlation can make the real velocity and plasma frequency far lower.", "The remaining notes are on the crystal's structure and ground state.", "r²SCAN+U can choose the wrong magnetic order, or give one to a crystal that really has none."], "caution": "Some of these results are doubtful; see the notes after them.", "structure": {"cell": {"a": 10.498, "b": 15.265, "c": 7.547, "beta": 122.84}, "sites": [["Ba", "4e", 0, 0.1353, 0.25], ["Ce", "4e", 0, 0.5002, 0.25], ["I", "8f", 0.1164, 0.3256, 0.5849], ["I", "8f", 0.2022, 0.0622, 0.7758]], "relaxed_in": "r²SCAN+U (U = 1 eV on Ce)", "starting_structure": "a measured one from the Crystallography Open Database"}, "values": {"plasma_frequency_eV": 0.43, "rms_fermi_velocity_1e5_m_per_s": 0.75, "resistivity_times_mean_free_path_1e-16_ohm_m2": 289, "lowest_plasma_frequency_eV": 0.03, "highest_plasma_frequency_eV": 0.74, "resistivity_times_mean_free_path_along_best_axis_1e-16_ohm_m2": 97.6, "resistivity_times_mean_free_path_along_worst_axis_1e-16_ohm_m2": null}, "ground_state": {"method": "r²SCAN+U", "program": "dft", "energy_above_hull_meV_per_atom": 0, "magnetic_order": "antiferromagnetic", "kind_of_order_is_decided_in_this_method": false}, "notes_on_the_results": {"notes": ["The plasma frequency is 0.74 eV along c, 0.04 normal to the bc plane and 0.03 along b, with a root mean square of 0.43. On their own k-mesh, these sums have 0.54 states per eV and atom at the Fermi level.", "The resistivity times λ is 97.6 × 10⁻¹⁶ Ω m² along c, 11000 normal to the bc plane and 16000 along b, with a harmonic mean of 289. A product of over 999 isn't given as a value, since it is only rough, and the k-mesh's noise can make it far too low.", "A plasma frequency under 0.2 eV may be mostly the k-mesh's noise.", "The remaining notes are on the crystal's structure and ground state.", "Its volume ends 6% larger than in the measured structure from which it began, which is beyond the usual error.", "The magnetic order is undecided, since the lowest states are too close to rank with confidence.", "An order of the f orbitals shifts atoms by up to 0.01 Å, which is averaged out in the structure that is given.", "The crystal comes out as a metal with its U, which suits insulators: a U favours moments, and an order of charges or orbitals that would open a gap can be missed."]}, "run_times": {"this_property": ["r²SCAN+U single point with band energies, 5 runs (24 atoms, 144 k-points, spin-polarised): from 3.5 min (bands at 38 k-points) to 15 min (bands at 320 k-points) on 32 vCPUs (AMD EPYC), summing to 42 min.", "BoltzTraP2, band interpolation and Boltzmann transport, 3 runs (24 atoms, 6 bands): from 2 s (38 irreducible k-points) to 2 s (304 irreducible k-points) on 4 vCPUs (Intel Xeon), summing to 6 s.", "Together these used 22 vCPU-hours."]}}